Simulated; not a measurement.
{"formula": "C5H4O2N2", "space_group": "P2_1", "property": "orbital make-up of the electronic states", "method": {"name": "r²SCAN+rVV10, with Löwdin's projections of the states", "program": "our DFT code", "known_error": "In our tests on 61 crystals, our DFT code and VASP agreed within 0.05 eV on a centre and 1 point on a share nine times in ten, but another choice of orbitals often changes a share by 10 to 60% of itself, and typically moves a centre by 0.1 eV, or by 0.3 for an early metal's d and 0.7 for a metal's p."}, "notes": ["Our DFT code projects the states on free atoms' orbitals, made orthogonal by Löwdin's method, and our own script averages over energy, so counts and shares are approximate.", "A shell's centre is the mean energy of the middle 80% of its filled states, over all its element's atoms, and its marks are the means around their 10% and 90% points. Its count includes its share of the bonds, so a formally empty shell has one too.", "Energies are from the valence-band top, and states are counted down to −12 eV. A shell may have gaps between its marks, so its centre is a mean and needn't be a level. Weight in a distant band can pull a mark far out, and the centre too.", "The shares of the highest filled and the lowest empty state are means over any states that are degenerate with them. Those within 0.3 eV can differ, since a flatter band nearby can outweigh that state.", "The rest of the states lies in shells that aren't named, such as most elements' outer s, or in no orbital, as between the atoms.", "The remaining notes are on the crystal's structure and ground state.", "In a crystal of molecules, the gap in r²SCAN+rVV10 was typically 35 to 45% narrower than by G₀W₀ in our tests."], "caution": "Some of these results are doubtful; see the notes after them.", "values": {"filled_shells": {"C 2p": {"electrons_per_atom": 2.5, "centre_eV": -5.29, "lower_mark_eV": -9.8, "upper_mark_eV": -1.0}, "H 1s": {"electrons_per_atom": 0.6, "centre_eV": -6.06, "lower_mark_eV": -10.4, "upper_mark_eV": -2.9}, "O 2p": {"electrons_per_atom": 4.6, "centre_eV": -3.46, "lower_mark_eV": -7.7, "upper_mark_eV": -0.6}, "N 2p": {"electrons_per_atom": 3.5, "centre_eV": -3.94, "lower_mark_eV": -9.5, "upper_mark_eV": -0.5}}, "shares_within_0.3_eV_of_the_valence_band_top_percent": {"N 2p": 43, "O 2p": 21, "C 2p": 20, "H 1s": 5, "the rest": 12}, "shares_within_0.3_eV_of_the_conduction_band_bottom_percent": {"N 2p": 47, "C 2p": 42, "O 2p": 7, "the rest": 4}, "shares_of_the_highest_filled_state_percent": {"N 2p": 43, "C 2p": 22, "O 2p": 19, "H 1s": 3, "the rest": 13}, "shares_of_the_lowest_empty_state_percent": {"C 2p": 47, "N 2p": 40, "O 2p": 10, "the rest": 3}}, "structure": {"cell": {"a": 3.537, "b": 11.146, "c": 6.169, "beta": 94.07}, "sites": [["C", "2a", 0.0761, 0, 0.0327], ["C", "2a", 0.1537, 0.1147, 0.9566], ["C", "2a", 0.2779, 0.9178, 0.7247], ["C", "2a", 0.3534, 0.0314, 0.6458], ["C", "2a", 0.3574, 0.8073, 0.5971], ["H", "2a", 0.0404, 0.4881, 0.8106], ["H", "2a", 0.0973, 0.1943, 0.0496], ["H", "2a", 0.404, 0.252, 0.6581], ["H", "2a", 0.468, 0.0458, 0.4898], ["O", "2a", 0.271, 0.7074, 0.6561], ["O", "2a", 0.4699, 0.3314, 0.5802], ["N", "2a", 0.1368, 0.9019, 0.9181], ["N", "2a", 0.2916, 0.1292, 0.7628]], "relaxed_in": "r²SCAN+rVV10", "starting_structure": "a measured one from the Crystallography Open Database"}, "ground_state": {"method": "r²SCAN+rVV10", "program": "our DFT code", "energy_above_hull_meV_per_atom": 244, "magnetic_order": "none"}, "notes_on_the_results": {"notes": ["What a shell has below the lowest energy that is counted, as in the 2s bands of N, O and F, is left out, so its count can be short. That limit may run through a band here, so the marks and centres of H 1s may depend on it.", "The remaining notes are on the crystal's structure and ground state.", "Its volume ends 8% smaller than in the measured structure from which it began. The calculation leaves out thermal and zero-point expansion.", "Another structure of this formula, a measured one (COD 2237770) in space group P2_1/m, made of separate C₅H₄O₂N₂ molecules whose atoms are bonded differently, lies 15 meV per atom below the crystal."]}, "run_times": {"this_property": ["Our DFT code, r²SCAN+rVV10 single point with density of states (26 atoms, 84 k-points, 720-point k-mesh for the density of states): 40 s on 16 vCPUs (AMD EPYC)."]}}